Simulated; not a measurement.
{"material": "amorphous Zr₆₂Ti₃₈ oxide", "family": "optical oxide films and glasses", "design": {"base": "Zr", "second": "Ti", "second_percent": 38, "third": null, "third_percent": 0, "fourth": null, "fourth_percent": 0}, "nominal_atomic_percent": {"O": 66.67, "Ti": 12.67, "Zr": 20.67}, "method": "The learned potential PET-MAD-S 1.6 cooled 6 melts of about 102 atoms (starting temperature 3600 to 4300 K) at 78 to 94 K/ps, with its pressure corrected to DFT's, to 45% of their starting temperature, and then to 300 K in a few ps. r²SCAN+rVV10 then relaxed each glass's atoms and volume at 0 K. Springs kept the hot anions from pairing. So fast a quench leaves more disorder than a real glass has, and the composition may really crystallise or unmix. VASP then calculated the cells in r²SCAN+rVV10 at one k-point, without spin. A learned potential proposes how the ions follow a strain or a field, and directions in which it slides are pinned. That can leave one cell's modulus a fifth too high. The moduli are Voigt's averages, an upper bound. Neighbours are counted within 1.32 times the cation's usual distance to its three nearest anions, and their means are over the cations. The mean bond length averages each kind of bond's median. The formation energy is from the elements' crystals and molecules, with no correction. The electrons' responses are plain r²SCAN's. The spectrum is of independent electrons on a finer mesh, with the empty bands raised by HSE06's shift. Tauc's line is fitted where α is 30,000 to 200,000 per cm, and no gap is given where it ends well below the cells' lowest transitions. The index is at 633 nm, from ε∞ in a finite field, with that spectrum's dispersion.", "check_against_measurements": {"summary": "Against measurements on dense films and bulk glasses of oxides and oxynitrides, this method's mean error, and its root-mean-square error in a change, were: density 1% low and 5% (45 cases); Young's modulus 18% low and 21% (29 cases); index 1% high and 3% (34 cases); dielectric constant κ 3% low and 37% (76 cases); Tauc gap 13% low and 23% (31 cases, and 1 with no value). Over amorphous materials of all sorts, they were 1% high and 2% for 50 bond lengths, and 1% high and 13% for 53 coordination numbers. No formation energy or thermal conductivity was compared.", "properties": {"density": {"bar": "met", "least_change_taken_as_resolved": "12%"}, "Young's modulus": {"bar": "missed, with an error in a change of 21% (23% among films), against a bar of 11% and 64% for predicting no change", "least_change_taken_as_resolved": "26%"}, "refractive index": {"bar": "missed, with an error in a change of 4.1% among films, against a bar of 3.5% and 19% for predicting no change", "least_change_taken_as_resolved": "7%"}, "dielectric constant κ": {"bar": "missed, with an error in a change of 37% (45% among films), against a bar of 15% and 90% for predicting no change", "least_change_taken_as_resolved": "57%"}, "Tauc gap": {"bar": "missed, with an error in a change of 23%, against a bar of 9% and 39% for predicting no change", "least_change_taken_as_resolved": "26%"}, "mean bond length": {"bar": "missed, with an error in a change of 2.7% among films, against a bar of 2% and 22% for predicting no change", "least_change_taken_as_resolved": "4%"}, "mean coordination number": {"bar": "missed, with an error in a change of 13% (15% among films), against a bar of 10% and 69% for predicting no change", "least_change_taken_as_resolved": "17%"}}}, "known_limit": "In the comparison with measurements, five of nine films with much La or Zr had a calculated κ of 1.6 to 1.8 times the measured one, though two of LaLuO₃ had a third too little. So a rise in κ that comes from adding either may not be real.", "density_g_per_cm3": {"mean": 4.978, "standard_error": 0.031, "cells": 6}, "youngs_modulus_gpa": {"mean": 138.889, "standard_error": 5.708, "cells": 6}, "refractive_index": {"mean": 2.278, "standard_error": 0.013, "cells": 4}, "static_dielectric_constant": {"mean": 25.133, "standard_error": 0.682, "cells": 4}, "tauc_gap_ev": {"mean": 4.298, "standard_error": 0.034, "cells": 4}, "mean_coordination": {"mean": 6.31, "standard_error": 0.054, "cells": 6}, "mean_bond_length_angstrom": {"mean": 2.072, "standard_error": 0.002, "cells": 6}, "formation_energy_ev_per_atom": {"mean": -3.526, "standard_error": 0.005, "cells": 6}, "neighbours": {"O": {"Ti": {"number": 1.064, "median_distance_angstrom": 1.93}, "Zr": {"number": 2.091, "median_distance_angstrom": 2.144}}, "Ti": {"O": {"number": 5.61, "median_distance_angstrom": 1.93}}, "Zr": {"O": {"number": 6.738, "median_distance_angstrom": 2.144}}}, "spectrum": {"note": "Near and below the gap it includes the defect states that so fast a quench leaves.", "photon_energy_ev": [3.3, 3.8, 4.3, 4.8, 5.3, 5.8, 6.3, 6.8, 7.3], "epsilon_2": [0.0, 0.0, 0.029, 0.659, 2.321, 3.798, 4.577, 5.294, 5.819]}, "notes_on_the_results": {"remarks": ["HSE06's highest filled and lowest empty levels at Γ, which may be a defect's, lie 4.26, 4.31, 4.29, 4.44 eV apart in the cells. It puts the six levels on each side of the gap 1.21 eV further apart, on average, than r²SCAN does.", "Tauc's line is fitted to the cells' mean r²SCAN spectrum of independent electrons, raised by that much, where α is 30,000 to 200,000 cm⁻¹. α first reaches 10,000 cm⁻¹ at 4.45 eV and 100,000 cm⁻¹ at 5.00 eV.", "The cells' own indices are 2.271, 2.299, 2.298, 2.244, and those cells' mean density is 4.960 g/cm³."]}, "run_times": ["melt and quench on the learned potential PET-MAD-S 1.6 (with VASP's single points, to correct its pressure), 4 runs (99 to 102 atoms): 5,286 to 8,574 s each on 4 vCPUs (AMD EPYC).", "r²SCAN+rVV10 relaxation in VASP, 6 runs (99 to 102 atoms): 542 to 1,895 s each on 16 vCPUs (AMD EPYC, Intel Xeon).", "r²SCAN response to a field in VASP, 4 runs (102 atoms): 1,405 to 2,156 s each on 16 vCPUs (AMD EPYC, Intel Xeon).", "r²SCAN+rVV10 force constants in VASP, 4 runs (102 atoms): 438 to 1,216 s each on 16 vCPUs (AMD EPYC, Intel Xeon).", "r²SCAN+rVV10 elastic constants in VASP, 6 runs (99 to 102 atoms): 821 to 1,682 s each on 16 vCPUs (AMD EPYC, Intel Xeon).", "HSE06 levels in VASP, 4 runs (102 atoms): 192 to 439 s each on 16 vCPUs (AMD EPYC, Intel Xeon).", "r²SCAN optical spectrum in VASP, 4 runs (102 atoms): 630 to 1,370 s each on 16 vCPUs (AMD EPYC).", "melt and quench on the learned potential PET-MAD-S 1.6, 2 runs (102 atoms): 7,143 to 7,665 s each on 4 vCPUs (AMD EPYC)."]}